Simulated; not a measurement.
{"series": "A free film of monoclinic (P2₁/c) ZrO2 with (011) faces, 8 layers of cations thick, at its crystal's own lattice, with n × (O replaced by NH) on each face of the cell", "what_changes": "the number n", "about": "These values are gathered from the members' own records, and the series may have further members that aren't given here. A pair of members is compared in the methods that have both. The methods disagree on it if two put it in opposite orders, each by more than any stated margin, and it's otherwise too close to tell if one is within that margin. Signs are counted likewise. A percentage is null where the mean size is within the margin. Agreement between methods doesn't show that they're right.", "quantities": [{"quantity": "the mean surface energy of its two faces, against free NH3 and H2O at 0 K, in J/m²", "methods_and_checks": ["Single points, in VASP unless another code is named, on r²SCAN+rVV10 structures that the learned potential PET-MAD searched, at 0 K with static nuclei. One-shot HSE06 is HSE06's energy and levels on r²SCAN+rVV10's orbitals, without self-consistency. It hasn't been checked against measurements. A search with twice the effort, from another seed, found a lower form, by over 0.02 J/m², in 3 of 34 films with an ending or moved ions that keep their phase. The largest gain was 0.09 J/m², or 8% of their mean surface energy. The records give the forms so found, but a film with no such start may have missed as much."], "members": [{"member": "n = 1", "r²SCAN+rVV10": 2.243, "r²SCAN": 2.045, "PBEsol": 1.916, "LDA": 2.126, "one-shot HSE06": 1.914, "HSE06": 1.916}, {"member": "n = 3", "r²SCAN+rVV10": 3.046, "r²SCAN": 2.874, "PBEsol": 2.633, "LDA": 2.831, "one-shot HSE06": 2.667, "HSE06": 2.67}], "agreement": {"margin": 0.02, "all methods": {"on_each_member's_sign": {"agree": 2, "disagree": 0}, "on_each_pair's_order": {"agree": 1, "disagree": 0}}, "r²SCAN against r²SCAN+rVV10": {"on_each_member's_sign": {"agree": 2, "disagree": 0}, "on_each_pair's_order": {"agree": 1, "disagree": 0}, "mean_difference": -0.185, "mean_absolute_difference_as_percent_of_the_mean_size": 7.0, "mean_absolute_difference_in_changes_between_members_as_percent_of_their_mean_size": 3.2}, "PBEsol against r²SCAN+rVV10": {"on_each_member's_sign": {"agree": 2, "disagree": 0}, "on_each_pair's_order": {"agree": 1, "disagree": 0}, "mean_difference": -0.37, "mean_absolute_difference_as_percent_of_the_mean_size": 14.0, "mean_absolute_difference_in_changes_between_members_as_percent_of_their_mean_size": 10.7}, "LDA against r²SCAN+rVV10": {"on_each_member's_sign": {"agree": 2, "disagree": 0}, "on_each_pair's_order": {"agree": 1, "disagree": 0}, "mean_difference": -0.166, "mean_absolute_difference_as_percent_of_the_mean_size": 6.3, "mean_absolute_difference_in_changes_between_members_as_percent_of_their_mean_size": 12.2}, "one-shot HSE06 against r²SCAN+rVV10": {"on_each_member's_sign": {"agree": 2, "disagree": 0}, "on_each_pair's_order": {"agree": 1, "disagree": 0}, "mean_difference": -0.354, "mean_absolute_difference_as_percent_of_the_mean_size": 13.4, "mean_absolute_difference_in_changes_between_members_as_percent_of_their_mean_size": 6.2}, "HSE06 against r²SCAN+rVV10": {"on_each_member's_sign": {"agree": 2, "disagree": 0}, "on_each_pair's_order": {"agree": 1, "disagree": 0}, "mean_difference": -0.351, "mean_absolute_difference_as_percent_of_the_mean_size": 13.3, "mean_absolute_difference_in_changes_between_members_as_percent_of_their_mean_size": 6.1}}}, {"quantity": "the film's energy over the compound's usual crystal, against free NH3 and H2O at 0 K, in meV per cation", "methods_and_checks": ["Single points, in VASP unless another code is named, on r²SCAN+rVV10 structures that the learned potential PET-MAD searched, at 0 K with static nuclei. One-shot HSE06 is HSE06's energy and levels on r²SCAN+rVV10's orbitals, without self-consistency. It hasn't been checked against measurements. A search with twice the effort, from another seed, found a lower form, by over 0.02 J/m², in 3 of 34 films with an ending or moved ions that keep their phase. The largest gain was 0.09 J/m², or 8% of their mean surface energy. The records give the forms so found, but a film with no such start may have missed as much."], "members": [{"member": "n = 1", "r²SCAN+rVV10": 663.9, "r²SCAN": 605.3, "PBEsol": 567.1, "LDA": 629.2, "one-shot HSE06": 566.6, "HSE06": 567.0}, {"member": "n = 3", "r²SCAN+rVV10": 901.6, "r²SCAN": 850.6, "PBEsol": 779.3, "LDA": 837.7, "one-shot HSE06": 789.2, "HSE06": 790.1}], "agreement": {"margin": 3.0, "all methods": {"on_each_member's_sign": {"agree": 2, "disagree": 0}, "on_each_pair's_order": {"agree": 1, "disagree": 0}}, "r²SCAN against r²SCAN+rVV10": {"on_each_member's_sign": {"agree": 2, "disagree": 0}, "on_each_pair's_order": {"agree": 1, "disagree": 0}, "mean_difference": -54.8, "mean_absolute_difference_as_percent_of_the_mean_size": 7.0, "mean_absolute_difference_in_changes_between_members_as_percent_of_their_mean_size": 3.2}, "PBEsol against r²SCAN+rVV10": {"on_each_member's_sign": {"agree": 2, "disagree": 0}, "on_each_pair's_order": {"agree": 1, "disagree": 0}, "mean_difference": -110.0, "mean_absolute_difference_as_percent_of_the_mean_size": 14.0, "mean_absolute_difference_in_changes_between_members_as_percent_of_their_mean_size": 10.7}, "LDA against r²SCAN+rVV10": {"on_each_member's_sign": {"agree": 2, "disagree": 0}, "on_each_pair's_order": {"agree": 1, "disagree": 0}, "mean_difference": -49.3, "mean_absolute_difference_as_percent_of_the_mean_size": 6.3, "mean_absolute_difference_in_changes_between_members_as_percent_of_their_mean_size": 12.3}, "one-shot HSE06 against r²SCAN+rVV10": {"on_each_member's_sign": {"agree": 2, "disagree": 0}, "on_each_pair's_order": {"agree": 1, "disagree": 0}, "mean_difference": -105.0, "mean_absolute_difference_as_percent_of_the_mean_size": 13.4, "mean_absolute_difference_in_changes_between_members_as_percent_of_their_mean_size": 6.4}, "HSE06 against r²SCAN+rVV10": {"on_each_member's_sign": {"agree": 2, "disagree": 0}, "on_each_pair's_order": {"agree": 1, "disagree": 0}, "mean_difference": -104.0, "mean_absolute_difference_as_percent_of_the_mean_size": 13.3, "mean_absolute_difference_in_changes_between_members_as_percent_of_their_mean_size": 6.1}}}, {"quantity": "the film's gap, in eV", "methods_and_checks": ["Single points, in VASP unless another code is named, on r²SCAN+rVV10 structures that the learned potential PET-MAD searched, at 0 K with static nuclei. One-shot HSE06 is HSE06's energy and levels on r²SCAN+rVV10's orbitals, without self-consistency. The crystals' ionisation energies in HSE06, one-shot or self-consistent, against 9 from photoemission on oxides and GaN: 7% off on average (our mark is 10%), and 3 are too large in size; the changes between them are 71% off (mark 50%), and 24 of 27 go the right way. This missed our marks. A search with twice the effort, from another seed, found a lower form, by over 0.02 J/m², in 3 of 34 films with an ending or moved ions that keep their phase. The largest gain was 0.09 J/m², or 8% of their mean surface energy. The records give the forms so found, but a film with no such start may have missed as much. With hydrogen on the faces, the levels depend on which of several nearly tied arrangements is lowest. In 33 of our first 94 watered films with several forms, those within 0.1 eV of each other differed by over 0.5 eV in the vacuum's step, and by up to 1.9 eV, or 30% of an ionisation energy. One-shot gaps are wider than self-consistent ones by 10% in TiO2, 32% in CeO2, and within 5% of them in our other compounds that had both."], "members": [{"member": "n = 1", "r²SCAN+rVV10": 3.93, "one-shot HSE06": 5.02, "HSE06": 4.95}, {"member": "n = 3", "r²SCAN+rVV10": 3.71, "one-shot HSE06": 4.72, "HSE06": 4.65}], "agreement": {"margin": 0.05, "all methods": {"on_each_member's_sign": {"agree": 2, "disagree": 0}, "on_each_pair's_order": {"agree": 1, "disagree": 0}}, "one-shot HSE06 against r²SCAN+rVV10": {"on_each_member's_sign": {"agree": 2, "disagree": 0}, "on_each_pair's_order": {"agree": 1, "disagree": 0}, "mean_difference": 1.05, "mean_absolute_difference_as_percent_of_the_mean_size": 27.5, "mean_absolute_difference_in_changes_between_members_as_percent_of_their_mean_size": 36.4}, "HSE06 against r²SCAN+rVV10": {"on_each_member's_sign": {"agree": 2, "disagree": 0}, "on_each_pair's_order": {"agree": 1, "disagree": 0}, "mean_difference": 0.98, "mean_absolute_difference_as_percent_of_the_mean_size": 25.7, "mean_absolute_difference_in_changes_between_members_as_percent_of_their_mean_size": 36.4}}}, {"quantity": "the crystal's ionisation energy through the film's faces, as their mean, in eV", "methods_and_checks": ["Single points, in VASP unless another code is named, on r²SCAN+rVV10 structures that the learned potential PET-MAD searched, at 0 K with static nuclei. One-shot HSE06 is HSE06's energy and levels on r²SCAN+rVV10's orbitals, without self-consistency. The crystals' ionisation energies in HSE06, one-shot or self-consistent, against 9 from photoemission on oxides and GaN: 7% off on average (our mark is 10%), and 3 are too large in size; the changes between them are 71% off (mark 50%), and 24 of 27 go the right way. This missed our marks. A search with twice the effort, from another seed, found a lower form, by over 0.02 J/m², in 3 of 34 films with an ending or moved ions that keep their phase. The largest gain was 0.09 J/m², or 8% of their mean surface energy. The records give the forms so found, but a film with no such start may have missed as much. With hydrogen on the faces, the levels depend on which of several nearly tied arrangements is lowest. In 33 of our first 94 watered films with several forms, those within 0.1 eV of each other differed by over 0.5 eV in the vacuum's step, and by up to 1.9 eV, or 30% of an ionisation energy. One-shot gaps are wider than self-consistent ones by 10% in TiO2, 32% in CeO2, and within 5% of them in our other compounds that had both."], "members": [{"member": "n = 1", "r²SCAN+rVV10": 6.33, "one-shot HSE06": 7.06, "HSE06": 6.98}, {"member": "n = 3", "r²SCAN+rVV10": 5.66, "one-shot HSE06": 6.39, "HSE06": 6.25}], "agreement": {"margin": 0.05, "all methods": {"on_each_member's_sign": {"agree": 2, "disagree": 0}, "on_each_pair's_order": {"agree": 1, "disagree": 0}}, "one-shot HSE06 against r²SCAN+rVV10": {"on_each_member's_sign": {"agree": 2, "disagree": 0}, "on_each_pair's_order": {"agree": 1, "disagree": 0}, "mean_difference": 0.73, "mean_absolute_difference_as_percent_of_the_mean_size": 12.2, "mean_absolute_difference_in_changes_between_members_as_percent_of_their_mean_size": 0.0}, "HSE06 against r²SCAN+rVV10": {"on_each_member's_sign": {"agree": 2, "disagree": 0}, "on_each_pair's_order": {"agree": 1, "disagree": 0}, "mean_difference": 0.62, "mean_absolute_difference_as_percent_of_the_mean_size": 10.3, "mean_absolute_difference_in_changes_between_members_as_percent_of_their_mean_size": 9.0}}}, {"quantity": "the energy of the change from the bare film, against free NH3 and H2O at 0 K, in eV for each (O replaced by NH)", "methods_and_checks": ["Single points, in VASP unless another code is named, on r²SCAN+rVV10 structures that the learned potential PET-MAD searched, at 0 K with static nuclei. One-shot HSE06 is HSE06's energy and levels on r²SCAN+rVV10's orbitals, without self-consistency. It hasn't been checked against measurements. A search with twice the effort, from another seed, found a lower form, by over 0.02 J/m², in 3 of 34 films with an ending or moved ions that keep their phase. The largest gain was 0.09 J/m², or 8% of their mean surface energy. The records give the forms so found, but a film with no such start may have missed as much."], "members": [{"member": "n = 1", "r²SCAN+rVV10": 1.046, "r²SCAN": 1.08, "PBEsol": 1.009, "LDA": 1.034, "one-shot HSE06": 1.014, "HSE06": 1.018}, {"member": "n = 3", "r²SCAN+rVV10": 0.982, "r²SCAN": 1.014, "PBEsol": 0.902, "LDA": 0.901, "one-shot HSE06": 0.932, "HSE06": 0.934}], "agreement": {"margin": 0.03, "all methods": {"on_each_member's_sign": {"agree": 2, "disagree": 0}, "on_each_pair's_order": {"agree": 1, "disagree": 0}}, "r²SCAN against r²SCAN+rVV10": {"on_each_member's_sign": {"agree": 2, "disagree": 0}, "on_each_pair's_order": {"agree": 1, "disagree": 0}, "mean_difference": 0.033, "mean_absolute_difference_as_percent_of_the_mean_size": 3.3, "mean_absolute_difference_in_changes_between_members_as_percent_of_their_mean_size": 3.1}, "PBEsol against r²SCAN+rVV10": {"on_each_member's_sign": {"agree": 2, "disagree": 0}, "on_each_pair's_order": {"agree": 1, "disagree": 0}, "mean_difference": -0.0585, "mean_absolute_difference_as_percent_of_the_mean_size": 5.8, "mean_absolute_difference_in_changes_between_members_as_percent_of_their_mean_size": 67.2}, "LDA against r²SCAN+rVV10": {"on_each_member's_sign": {"agree": 2, "disagree": 0}, "on_each_pair's_order": {"agree": 1, "disagree": 0}, "mean_difference": -0.0465, "mean_absolute_difference_as_percent_of_the_mean_size": 4.6, "mean_absolute_difference_in_changes_between_members_as_percent_of_their_mean_size": 107.8}, "one-shot HSE06 against r²SCAN+rVV10": {"on_each_member's_sign": {"agree": 2, "disagree": 0}, "on_each_pair's_order": {"agree": 1, "disagree": 0}, "mean_difference": -0.041, "mean_absolute_difference_as_percent_of_the_mean_size": 4.0, "mean_absolute_difference_in_changes_between_members_as_percent_of_their_mean_size": 28.1}, "HSE06 against r²SCAN+rVV10": {"on_each_member's_sign": {"agree": 2, "disagree": 0}, "on_each_pair's_order": {"agree": 1, "disagree": 0}, "mean_difference": -0.038, "mean_absolute_difference_as_percent_of_the_mean_size": 3.7, "mean_absolute_difference_in_changes_between_members_as_percent_of_their_mean_size": 31.2}}}, {"quantity": "the mean surface stress, in N/m", "methods_and_checks": ["Single points, in VASP unless another code is named, on r²SCAN+rVV10 structures that the learned potential PET-MAD searched, at 0 K with static nuclei. One-shot HSE06 is HSE06's energy and levels on r²SCAN+rVV10's orbitals, without self-consistency. It hasn't been checked against measurements. A search with twice the effort, from another seed, found a lower form, by over 0.02 J/m², in 3 of 34 films with an ending or moved ions that keep their phase. The largest gain was 0.09 J/m², or 8% of their mean surface energy. The records give the forms so found, but a film with no such start may have missed as much."], "members": [{"member": "n = 1", "r²SCAN+rVV10": 0.84}, {"member": "n = 3", "r²SCAN+rVV10": -0.31}]}]}